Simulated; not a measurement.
{"formula": "Ti2FeNi9", "space_group": "P4/mmm", "property": "magnetic ground state among collinear orders", "method": {"name": "r²SCAN", "program": "dft", "known_error": "On metals of V to Ni other than oxides and halides in our tests, it told rightly whether a magnet has a net moment or is an antiferromagnet in 82 of 96, made strong magnets' net moments 14% too large on average, and gave moments to 13 of 22 that have no magnetic order. Its competing phases and elements may have used any of our builds. Put on one zero, their energies agreed within 0.13 meV per atom in nine of ten, but about one magnetic run in fifty ended in another state."}, "notes": ["The moments are spins alone, and a site's is that within a sphere whose radius is about 0.4 of its atom's shortest bond.", "A label such as Ni1 counts that element's sites, in the structure's order.", "Moments that are too large can reverse the polarisation's sign, as they do in iron.", "r²SCAN puts the magnetic metals Cr, Fe and Co too low in energy beside many of their compounds, so one that has been made can seem unstable, most of all where that element is among its competing phases.", "In our tests r²SCAN made most magnetic metals' net moments too large, a few by over half. A weak moment can be several times too large, and even a large one may not be real."], "caution": "Some of these results are doubtful; see the notes after them.", "structure": {"cell": {"a": 3.555, "c": 10.653}, "sites": [["Ti", "2g", 0, 0, 0.3305], ["Fe", "1a", 0, 0, 0], ["Ni", "1c", 0.5, 0.5, 0], ["Ni", "2e", 0, 0.5, 0.5], ["Ni", "2h", 0.5, 0.5, 0.3322], ["Ni", "4i", 0, 0.5, 0.1625]], "relaxed_in": "r²SCAN", "starting_structure": "a calculated one from the Alexandria database"}, "values": {"magnetic_order": "ferromagnetic", "kind_of_order_is_decided_in_this_method": false, "net_moment_μB_per_formula_unit": 5.41, "magnetisation_T": 0.47, "site_moments_μB": {"Ti": -0.05, "Fe": 3.3, "Ni1": 0.7, "Ni3": 0.06, "Ni4": 0.46}, "spin_polarisation_at_fermi_level_percent": -67, "list_of_orders": [{"order": "spins opposed in none of the Fe–Fe pairs at 3.55 Å, none at 5.03 Å and all at 10.65 Å", "energy_meV_per_magnetic_atom": -0.6}, {"order": "parallel spins", "energy_meV_per_magnetic_atom": 0}, {"order": "spins opposed in 1/4 of the Fe–Fe pairs at 3.55 Å, half at 5.03 Å and none at 10.65 Å", "energy_meV_per_magnetic_atom": 60}, {"order": "spins opposed in half of the Fe–Fe pairs at 3.55 Å, half at 5.03 Å and all at 10.65 Å", "energy_meV_per_magnetic_atom": 91}, {"order": "spins opposed in all of the Fe–Fe pairs at 3.55 Å, none at 5.03 Å and none at 10.65 Å", "energy_meV_per_magnetic_atom": 142}]}, "ground_state": {"method": "r²SCAN", "program": "dft", "energy_above_hull_meV_per_atom": 22}, "notes_on_the_results": {"notes": ["By their coarse meshes of k-points, the list's energies can be several meV off.", "The polarisation is averaged over about 0.1 eV, and is negative since it favours the minority spin.", "The magnetic order is undecided, since the lowest states are too close to rank with confidence. One of them has opposed spins and no net moment, and the values are for another.", "This is the lowest state found from ten collinear starts. The list's distances and energies, per magnetic atom, are from rougher runs with fewer k-points, on the structure relaxed from parallel spins. With the full k-points, and relaxed only where that promised a gain, the best other state lies 0.8 meV per magnetic atom higher. The list leaves out further states, from +113 up. The atoms that count as magnetic here are all of the Fe and 1/9 of the Ni."]}}